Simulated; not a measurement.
{"formula": "Nb14WMn", "space_group": "P4/mmm", "property": "electric field gradients and quadrupole couplings", "method": {"name": "r²SCAN", "program": "dft", "known_error": "In our tests on 74 crystals, none a known magnet or with a U, 83 quadrupole couplings lay typically 10% from the measured ones, but small ones can be far off, and in four salts with nearly degenerate d orbitals Fe's Mössbauer splittings were mostly 1.6 to 3 times too large."}, "notes": ["Spin–orbit coupling is left out, which can move the gradients at and beside W. In our tests it moved some heavy elements' by next to nothing, and Bi's in Bi₂Se₃ by over half.", "The gradients are those of the magnetic state, whose order, uneven filling of the orbitals or slight distortion can give a site a gradient or an asymmetry that the structure's symmetry forbids. An NQR line leaves out the hyperfine field of that order, which would split it.", "The remaining notes are on the crystal's structure and ground state.", "r²SCAN can give a metal moments that are too large, or that the real one lacks, and can choose the wrong order."], "caution": "Some of these results are doubtful; see the notes after them.", "values": {"sites": null}, "structure": {"cell": {"a": 6.554, "c": 6.572}, "sites": [["Nb", "1a", 0, 0, 0], ["Nb", "1c", 0.5, 0.5, 0], ["Nb", "2e", 0, 0.5, 0.5], ["Nb", "2f", 0, 0.5, 0], ["Nb", "8r", 0.2469, 0.2469, 0.2519], ["W", "1b", 0, 0, 0.5], ["Mn", "1d", 0.5, 0.5, 0.5]], "relaxed_in": "r²SCAN", "starting_structure": "a calculated one from the Alexandria database"}, "ground_state": {"method": "r²SCAN", "program": "dft", "energy_above_hull_meV_per_atom": 17, "magnetic_order": "antiferromagnetic"}, "notes_on_the_results": {"notes": ["The gradients are for atoms at rest. Vzz is the tensor's principal value of largest size, in 10²¹ V/m², and η its asymmetry. C_Q is the size of eQVzz/h, for ⁹³Nb, which has spin 9/2 and Q = −320 mb (Stone, IAEA, INDC(NDS)-0833, 2021). A site's number counts its element's sites in the structure's order. None is given as a value, since a gradient at Nb didn't settle.", "At Nb1, Vzz = −0.89 along c and η = 0, so ⁹³Nb has C_Q = 6.87 MHz and its highest NQR line at 1.15 MHz. A coarser mesh of k-points changes it by 7%.", "At Nb2, Vzz = +4.72 along c and η = 0, so ⁹³Nb has C_Q = 36.5 MHz and its highest NQR line at 6.08 MHz.", "At Nb3, Vzz = +6.64 at right angles to c and η = 0.12, so ⁹³Nb has C_Q = 51.4 MHz and its highest NQR line at 8.56 MHz.", "The gradient at Nb4 didn't settle, since its Vzz of about +0.91 changes by 0.28 on a coarser mesh of k-points.", "At Nb5, Vzz = −2.62 along its bonds to Nb and W and η = 0.39, so ⁹³Nb has C_Q = 20.3 MHz and its highest NQR line at 3.34 MHz. A coarser mesh of k-points changes it by 6%.", "By Löwdin's projections, Nb2's d orbitals hold 4.40 electrons, and dxy + dx²−y² − (dxz + dyz)/2 − dz² is +0.01, with z along the axis of Vzz; Nb3's d orbitals hold 4.42 electrons, and dxy + dx²−y² − (dxz + dyz)/2 − dz² is +0.02, with z along the axis of Vzz; Nb5's d orbitals hold 4.35 electrons, and dxy + dx²−y² − (dxz + dyz)/2 − dz² is −0.03, with z along the axis of Vzz. These counts move charge from anions to cations, so they compare only between sites with like neighbours, and to about 0.03 electron. A positive imbalance makes Vzz more positive, but uneven p orbitals, which aren't counted, often outweigh it.", "Vzz at other sites: W +3.81, Mn −0.01.", "At another element's site that isn't called unsure, a coarser mesh of k-points may change the gradient by up to a quarter, or by 0.04 × 10²¹ V/m² where it is small."]}, "run_times": {"this_property": ["r²SCAN single point with electric field gradients, 2 runs (32 atoms, spin-polarised): 41 s (175 k-points) and 63 s (180 k-points) on 16 vCPUs (AMD EPYC).", "r²SCAN single point (32 atoms, 350 k-points, spin-polarised): 2.1 min on 16 vCPUs (AMD EPYC).", "Together these used 62 vCPU-minutes."]}}